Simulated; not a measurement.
{"formula": "InAl3N4", "space_group": "Cm", "property": "piezoelectric response", "method": {"name": "r²SCAN, from the Berry phases and stresses of strained cells, the Born charges and the vibrations at Γ, at 0 K", "program": "dft", "known_error": "In our tests of r²SCAN on three crystals like wurtzite, d₃₃ was 2 to 20% from the measured one, and a soft crystal's coefficients, or those whose electrons' and atoms' parts largely cancel, can be much further off."}, "notes": ["The coefficients are the independent ones of one domain, in Voigt's notation, with x along a and y in the plane of a and b. e is for a held strain, and d for a free crystal.", "The remaining notes are on the crystal's structure and ground state.", "The gap in r²SCAN is typically 20 to 30% too narrow, by our tests."], "values": {"largest_longitudinal_e_C_per_m2": 1.13, "largest_longitudinal_d_pC_per_N": 4.4, "largest_shear_d_pC_per_N": 7.1, "size_of_hydrostatic_d_pC_per_N": 0.4, "largest_longitudinal_g_mV_m_per_N": 47.5, "largest_thickness_coupling_k2_percent": 4.0, "largest_shear_thickness_coupling_k2_percent": 6.4, "largest_clamped_film_e31f_C_per_m2": 0.89, "largest_harvesting_figure_GPa": 8.9, "e_C_per_m2": {"e11": 0.46, "e12": -0.37, "e13": -0.11, "e15": 0.8, "e24": -0.45, "e26": -0.19, "e31": 0.68, "e32": -0.42, "e33": -0.08, "e35": 0.03}, "d_pC_per_N": {"d11": 1.5, "d12": -1.2, "d13": -0.3, "d15": 7.0, "d24": -4.7, "d26": -2.2, "d31": 3.0, "d32": -2.0, "d33": -0.7, "d35": -0.5}, "elastic_constants_GPa": {"C11": 330, "C12": 107, "C13": 125, "C22": 341, "C23": 119, "C33": 326, "C44": 98.4, "C55": 108, "C66": 95.9, "C15": 20.3, "C25": -9.5, "C35": -6.8, "C46": -5.1}}, "structure": {"cell": {"a": 11.774, "b": 3.202, "c": 5.575, "beta": 117.84}, "sites": [["In", "2a", 0, 0, 0], ["Al", "2a", 0.2443, 0, 0.5813], ["Al", "2a", 0.4968, 0, 0.5036], ["Al", "2a", 0.7546, 0, 0.0932], ["N", "2a", 0.2037, 0, 0.2049], ["N", "2a", 0.4232, 0, 0.734], ["N", "2a", 0.6861, 0, 0.6944], ["N", "2a", 0.9375, 0, 0.2983]], "relaxed_in": "r²SCAN", "starting_structure": "an ordered model of a disordered alloy, made by putting other elements into a structure from the Materials Project or the Crystallography Open Database and relaxing it with the learned potential PET-OMat"}, "ground_state": {"method": "r²SCAN", "program": "dft", "energy_above_hull_meV_per_atom": 85, "magnetic_order": "none"}, "notes_on_the_results": {"notes": ["The longitudinal e is largest in size along (x, y, z) = (0.87, 0.00, 0.48), at +1.13 C/m². Of that, −0.57 comes from the electrons with the atoms held, and +1.70 from the atoms' shifts.", "A plate's most nearly longitudinal thickness vibration has a coupling k² of up to 4.0%, with the plate's normal along (x, y, z) = (0.88, 0.00, 0.48). Along it, the static permittivity with the cell held is 9.7, and the stiffness against stretching is 357 GPa. A shear thickness vibration's k² is up to 6.4%, with the normal along (x, y, z) = (−0.99, 0.00, 0.12). Its motion is along (x, y, z) = (0.03, 0.00, 1.00), with an e of 0.80 C/m² in size and a stiffness at zero field of 113 GPa. The static permittivity along that normal is 9.3.", "In a film that its substrate holds in the plane, the transverse coefficient e₃₁,f, which is the charge on its faces for a stretch in the plane, is up to 0.89 C/m² in size, with the film's normal along (x, y, z) = (0.90, 0.08, 0.43). With that normal, e₃₁,f is −0.89 C/m² for a stretch along (x, y, z) = (−0.43, 0.39, 0.82), against −0.78 for one across that. Of the −0.89, +0.49 comes from the electrons with the atoms held, and −1.38 from the atoms' shifts. The harvesting figure e₃₁,f²/ε is up to 8.9 GPa, with the normal along (x, y, z) = (0.90, 0.08, 0.43), where the film's relative permittivity is 10.1.", "In size, the largest longitudinal d is 4.4 pC/N, along (x, y, z) = (0.87, 0.00, 0.48). The largest voltage coefficient g of a plate with electrodes on its faces, which is d over the free crystal's permittivity, both along its normal, is 47.5 mV m/N, along (x, y, z) = (0.87, 0.00, 0.48). The largest shear coefficient of any cut is 7.1 pC/N in size, with the field along (x, y, z) = (−1.00, 0.00, 0.08), and the shear in a plane that contains the field. The hydrostatic coefficient, which is the polarisation that an equal pressure on all sides gives, is 0.4 pC/N in size."]}, "run_times": {"this_property": ["r²SCAN DFPT Γ-point phonons, permittivity and Born charges with their ground state (8 atoms, 160 k-points, further k-points of its own for the field's response): 17 s on 16 vCPUs (AMD EPYC).", "r²SCAN single point with Berry-phase polarisation, 9 runs (8 atoms, 320 k-points): 11 to 27 s each on 4 vCPUs, summing to 2.6 min.", "Together these used 15 vCPU-minutes."]}}